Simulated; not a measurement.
{"formula": "BeSnAsP", "space_group": "Cc", "property": "lattice thermal conductivity", "of": {"temperature_K": 600}, "method": {"name": "the phonons' Boltzmann equation with three-phonon, four-phonon and isotope scattering, and wave-like tunnelling between branches, on forces from r²SCAN", "program": "The DFT code, phono3py 4.13 and FourPhonon 1.3, with our own scripts for the force constants", "known_error": "In our test of r²SCAN near 300 K on 44 crystals that are bonded in three dimensions, it lay typically 13% above single crystals' measured values and 50% above polycrystals', and one in ten was off by a factor of 2."}, "notes": ["As and P are ordered here on sites with like surroundings, over which a real sample may mix them at random. The conductivity is the ordered model's. Scattering by disorder is left out, so the disordered alloy's may be several times lower, above all where it mixes unlike masses.", "The conductivity is a mean over directions, for the perfect lattice as it is at 0 K, whether or not that survives to this temperature.", "The force constants were fitted to the forces in 178 randomly displaced supercells, with Born charges found by perturbation theory with r²SCAN.", "The strongest bonds set the cubic forces' share, which says little of a loosely held atom.", "The carriers' medians are weighted by the heat that each mode carries, and that of the free path needn't be the product of the other two. These medians follow whichever modes still carry the heat, so more scattering can raise them.", "Branches are counted from the lowest at each wavevector.", "The phonons' mesh has 1,458 wavevectors, and a listed mode's share of the heat is that of all its equivalent wavevectors together. The modes nearest Γ also stand for the longer waves that the mesh misses, so their shares, and those of the lowest frequencies, depend on the mesh.", "Tunnelling between branches is in the conductivity, and is left out of the shares of the heat and of the medians.", "The grains' walls are taken to scatter every phonon. The values by axis within one grain have the bulk crystal's tunnelling.", "Wavevectors q are in the reciprocal axes of the conventional cell. After ≡ comes the shortest equivalent one.", "The values leave out spin–orbit coupling."], "values": {"conductivity_W_per_m_K": 12, "conductivity_by_axis_W_per_m_K": {"a": 12, "b": 12, "c": 12}, "principal_conductivities_W_per_m_K": [11, 12, 13], "isotopically_pure_conductivity_W_per_m_K": 12, "conductivity_in_100_nm_grains_W_per_m_K": 5.0, "conductivity_by_axis_within_one_100_nm_grain_W_per_m_K": {"a": 5.1, "b": 4.8, "c": 5.0}, "frequency_below_which_heat_is_carried_in_100_nm_grains_cm-1": {"50%": 65, "90%": 152}, "percent_of_heat_by_the_lowest_three_branches_in_100_nm_grains": 71, "lattice_thermal_diffusivity_mm2_per_s": 6.4, "isochoric_heat_capacity_MJ_per_m3_K": 1.88, "heat_carriers": {"median_free_path_nm": 180, "median_speed_km_per_s": 2.7, "median_lifetime_ps": 56, "percent_of_heat_capacity_that_carries_half_the_heat": 0.7}, "frequency_below_which_heat_is_carried_cm-1": {"50%": 48, "90%": 98}, "percent_of_heat_by_frequency_cm-1": {"0 to 20": 8, "20 to 40": 26, "40 to 60": 32, "60 to 80": 19, "80 to 100": 5, "100 to 120": 3, "120 to 140": 1, "140 to 160": 1, "over 160": 4}, "percent_of_heat_by_branch": {"1": 39, "2": 25, "3": 22, "4": 3, "5": 2, "6": 2, "7 to 24": 6}, "modes_that_carry_the_most_heat": [{"branch": 1, "at": "q = (0, 1/9, 0)", "equivalent_wavevectors": 2, "frequency_cm-1": 13, "speed_km_per_s": 2.8, "lifetime_ps": 1100, "percent_of_heat": 3.7}, {"branch": 3, "at": "q = (1/9, 1/9, 0)", "equivalent_wavevectors": 4, "frequency_cm-1": 40, "speed_km_per_s": 5.2, "lifetime_ps": 95, "percent_of_heat": 2.3}, {"branch": 3, "at": "q = (1/9, 0, 0)", "equivalent_wavevectors": 2, "frequency_cm-1": 33, "speed_km_per_s": 5.7, "lifetime_ps": 110, "percent_of_heat": 1.9}, {"branch": 3, "at": "q = (0, 0, 1/9)", "equivalent_wavevectors": 2, "frequency_cm-1": 34, "speed_km_per_s": 4.9, "lifetime_ps": 140, "percent_of_heat": 1.8}, {"branch": 3, "at": "q = (1/9, 1/9, −1/9)", "equivalent_wavevectors": 4, "frequency_cm-1": 40, "speed_km_per_s": 5.0, "lifetime_ps": 76, "percent_of_heat": 1.7}, {"branch": 1, "at": "q = (1/9, 1/9, 0)", "equivalent_wavevectors": 4, "frequency_cm-1": 22, "speed_km_per_s": 3.3, "lifetime_ps": 170, "percent_of_heat": 1.6}, {"branch": 3, "at": "q = (0, 1/9, 1/9)", "equivalent_wavevectors": 4, "frequency_cm-1": 46, "speed_km_per_s": 5.3, "lifetime_ps": 55, "percent_of_heat": 1.4}, {"branch": 1, "at": "q = (1/9, 1/9, −1/9)", "equivalent_wavevectors": 4, "frequency_cm-1": 22, "speed_km_per_s": 3.3, "lifetime_ps": 130, "percent_of_heat": 1.2}], "heat_capacity_weighted_anharmonic_linewidth_percent_of_frequency": 1.1, "cubic_forces_at_classical_thermal_displacements_percent_of_harmonic": 23, "four_phonon_percent_of_heat_carrying_phonons_scattering": 12, "tunnelling_percent_of_conductivity": 1}, "structure": {"cell": {"a": 7.8, "b": 7.793, "c": 6.754, "beta": 125}, "sites": [["Be", "4a", 0, 0.1161, 0], ["Sn", "4a", 0.0118, 0.3711, 0.4994], ["As", "4a", 0.354, 0.152, 0.2493], ["P", "4a", 0.406, 0.4002, 0.7498]], "relaxed_in": "r²SCAN", "starting_structure": "a calculated one from the Open Quantum Materials Database"}, "ground_state": {"method": "r²SCAN", "program": "dft", "energy_above_hull_meV_per_atom": 5, "magnetic_order": "none"}, "notes_on_the_results": {"notes": ["The direction of the lowest principal value lies 19° from c.", "The conductivity would be 14% higher without four-phonon scattering, and unchanged in the relaxation-time approximation.", "Our own correction for the longest sound waves, which phono3py's mesh samples poorly, gives 12% of the conductivity.", "By the fitted force constants, the lowest optical mode at Γ is 93 cm⁻¹, moving the atoms mostly along a, with 66% of its kinetic energy on Sn and 27% on As; and the lowest mode of the waves that double the cell, at the zone-boundary point q = (1, 0, 0) ≡ (0, 1, 0), is 66 cm⁻¹, moving the atoms mostly along c, with 61% of its kinetic energy on Sn and 36% on As.", "A separate calculation of its harmonic spectrum, by frozen waves, found no imaginary mode at its own wavevectors.", "The remaining notes are on the crystal's structure and ground state.", "At its size, the gap in r²SCAN is typically 20 to 40% too narrow, by our tests, and can be under half the real one."]}, "run_times": {"this_property": ["Drawing of randomly displaced supercells: 2 s on 4 vCPUs (AMD EPYC).", "r²SCAN single point, 70 runs: from 7 s (40 atoms, 12 k-points) to 18 s (32 atoms, 18 k-points) on 16 vCPUs (AMD EPYC), summing to 13 min.", "r²SCAN single point, 112 runs: from 12 s (24 atoms, 9 k-points) to 37 s (40 atoms, 2×2×2 k-mesh) on 4 vCPUs (AMD EPYC), summing to 40 min.", "r²SCAN DFPT permittivity and Born charges with their ground state (8 atoms, 128 k-points, 432-point k-mesh for the density and further k-points of its own for the field's response): 83 s on 16 vCPUs (AMD EPYC).", "phono3py and FourPhonon, phonon Boltzmann transport with three-phonon scattering and randomly sampled four-phonon processes, after a fit of force constants to given forces (8 atoms, 1,458 three-phonon q-points): 4.4 min on 16 vCPUs (Intel Xeon).", "Together these used 7.6 vCPU-hours."]}}